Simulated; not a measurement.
{"material": "amorphous HfSiO₄", "defect": "Lu in place of Hf", "method": "These results are calculated by density functional theory, in the hybrid HSE06 unless a key names another functional. The film is modelled by 6 periodic cells, with no surface, which were chosen from 8 for a low energy, a wide gap and few dangling bonds. First the learned potential PET-MAD-S 1.6 quenched them from the melt at about 70 K/ps, with springs to keep hot anions from pairing. r²SCAN then aged each by keeping whichever of over 100 local disturbances lowered it, and r²SCAN+rVV10 relaxed it to zero stress. Plain r²SCAN then relaxed its atoms once more. Each site is a random Hf atom of a cell. The film only relaxes about the defect, and isn't melted or annealed with it, so an impurity that was there during growth may be bonded otherwise. Our plane-wave PAW DFT code relaxed each charge at fixed volume and spin, first in r²SCAN (500 eV) from distorted starts and from the neighbouring charges' structures, and then in HSE06 (450 eV) from the best of those, at Γ. Spin–orbit coupling and zero-point motion are left out. Charged cells have Kumagai and Oba's correction, and vertical levels that of Gake et al., both in our own code, with the film's dielectric constants from perturbation theory in r²SCAN, at Γ in one to three of its cells.", "known_error": "In our tests, mostly on vacancies, H and main-group guests in oxides and nitrides, a site's thermodynamic level in HSE06 moved by 0.05 eV in VASP at the same structures (root mean square), by 0.2 in a cell four times as large, and by 0.2 with 60% more starts, which moved a mean of six sites by 0.1. Most hardly moved, and a few by 1 eV or more. Those starts moved HSE06's vertical levels by 0.4 eV, and formation energies in both HSE06 and r²SCAN by 0.2, apart from two sites in Si₃N₄. Where we compared them, HSE06's gaps of such cells lay from about 1.5 eV under measured ones (SiO₂ and AlN) to about 1 over (Nb₂O₅), so whether a level near an edge is in a real film's gap isn't settled.", "check_against_measurements": "In HSE06, eleven vertical levels in amorphous oxides were 0.9 eV from measured absorption, photoemission and detrapping energies (root mean square), which misses our bar of 0.6, though an absorption also has the attraction that these leave out. The error in a change was 1.2 eV, against 2.1 for predicting none. HSE06's thermodynamic levels in two silicate glasses failed against redox potentials in melts: under 80% of pairs were in order, and changes were worse than predicting none. A melt compensates each charge and these cells don't, and the errors follow the defect's charge, by about 1 eV for each unit.", "definitions": "A level is the Fermi level at which two relaxed charges are equal in energy, whatever barrier lies between them. A vertical level keeps the atoms of its first charge, and has no attraction between electron and hole. Each method's edges are its own highest filled and lowest empty levels of the same cell with nothing added. They can be tail states, and they and the film's own traps can lie on the miscoordinated atoms that a fast quench leaves. U is the level at which a charge gains an electron less that at which it loses one. It is given only at sites where every carrier is on or beside the defect, and the spin on the Lu changes in both steps with no bond between anions made or broken, so its mean needn't be the difference of the mean levels. A carrier counts as spread if under about half of it lies in a sphere of 15 atoms' volume. So small a cell can't hold a shallow, hydrogen-like state. A state with no unpaired electron is spin-restricted. Each method has its own state of each charge, which is the lowest that it found, except that one with a spread carrier has to be 0.7 eV lower to count, and one with a carrier trapped elsewhere 0.5 eV. Charges that weren't tried can be lower, as the film itself can trap further carriers. A bond is any contact within 0.45 Å of the covalent radii's sum that no third atom bridges at over 80°. Formation energies have the Fermi level at the method's own valence edge, and exchange atoms with hcp Lu and hcp Hf. They leave out what the glass itself gained, where undoing the defect shows a gain. If the Lu held all the change, its formal valence would be the charge plus 4. An atom's spin or share is that in its Voronoi cell.", "charges_tried": ["0", "−1"], "site": "3 of 6", "place_angstrom": [7.3, 0.22, 5.04], "bonds_of_the_Hf_that_was_there_in_r2scan": "O at 1.90, O at 2.04, O at 2.08, O at 2.16, O at 2.27, O at 2.31 Å", "the_host_cells_atoms_by_number_of_bonds_in_r2scan": {"Hf": {"5": 3, "6": 9, "7": 6}, "O": {"2": 35, "3": 35, "4": 2}, "Si": {"4": 18}}, "structure_before_relaxing_made_from_the_r2scan_host": {"lattice_angstrom": [[11.518, -0.113, 0.34], [-0.113, 11.461, 0.199], [0.34, 0.199, 11.289]], "positions_angstrom": {"Hf1": [7.66, 9.2, 2.18], "Hf2": [6.88, 6.23, 3.73], "Hf3": [9.66, 10.24, 7.6], "Hf4": [7.88, 3.55, 4.8], "Hf5": [10.28, 5.76, 9.98], "Hf6": [1.87, 8.16, 2.47], "Hf7": [10.61, 1.58, 5.61], "Hf8": [9.3, 8.92, 10.45], "Hf9": [7.27, 6.75, 11.38], "Hf10": [2.53, 3.62, 5.85], "Hf11": [1.2, 1.51, 1.29], "Hf12": [2.42, 6.29, 8.42], "Hf13": [11.29, 7.45, 7.28], "Hf14": [5.84, 5.38, 6.86], "Hf15": [1.48, 0.86, 7.5], "Hf16": [9.59, 0.59, 2.69], "Hf17": [4.98, 1.98, 6.75], "O18": [6.54, 9.59, 6.0], "O19": [5.34, 0.03, 6.17], "O20": [5.98, 5.49, 8.83], "O21": [7.21, 1.67, 10.68], "O22": [5.86, 9.75, 2.57], "O23": [10.62, 7.07, 11.47], "O24": [10.53, 7.1, 2.91], "O25": [0.44, 6.56, 8.76], "O26": [6.72, 6.99, 5.91], "O27": [11.37, 9.42, 6.47], "O28": [9.76, 3.47, 5.84], "O29": [6.53, 2.09, 5.36], "O30": [7.47, 4.14, 2.76], "O31": [2.27, 10.68, 8.38], "O32": [4.5, 3.94, 6.6], "O33": [4.78, 9.69, 8.24], "O34": [9.92, 5.5, 7.9], "O35": [4.1, 11.14, 3.84], "O36": [10.92, 6.75, 5.5], "O37": [9.6, 9.0, 1.24], "O38": [0.94, 3.48, 1.36], "O39": [8.79, 10.44, 9.35], "O40": [4.07, 6.64, 6.83], "O41": [8.59, 7.06, 9.86], "O42": [3.47, 5.2, 9.66], "O43": [3.64, 10.18, 10.57], "O44": [4.86, 0.98, 9.79], "O45": [3.94, 9.11, 5.83], "O46": [4.98, 6.28, 3.23], "O47": [0.95, 9.36, 3.75], "O48": [2.9, 8.11, 9.14], "O49": [2.88, 7.24, 4.4], "O50": [5.47, 6.03, 11.29], "O51": [6.28, 4.71, 4.91], "O52": [9.72, 2.86, 8.24], "O53": [4.51, 0.02, 1.01], "O54": [0.67, 8.42, 0.95], "O55": [7.76, 8.18, 4.07], "O56": [0.88, 2.35, 5.79], "O57": [3.36, 9.27, 2.07], "O58": [7.47, 6.99, 1.95], "O59": [11.11, 0.34, 1.5], "O60": [1.78, 7.71, 6.72], "O61": [3.01, 4.6, 4.2], "O62": [3.63, 1.87, 4.95], "O63": [3.06, 2.02, 7.4], "O64": [8.87, 5.54, 4.36], "O65": [5.37, 3.51, 10.48], "O66": [1.83, 4.95, 7.04], "O67": [8.08, 4.77, 0.2], "O68": [8.18, 10.69, 3.71], "O69": [2.5, 6.3, 2.16], "O70": [0.56, 1.94, 8.87], "O71": [9.82, 1.42, 10.4], "O72": [8.67, 0.18, 6.36], "O73": [10.49, 8.63, 8.75], "O74": [10.81, 3.91, 10.33], "O75": [2.63, 1.03, 11.13], "O76": [8.84, 8.62, 6.59], "O77": [10.95, 2.26, 3.45], "O78": [10.83, 11.32, 4.65], "O79": [7.52, 8.84, 11.43], "O80": [8.19, 11.25, 1.25], "O81": [11.07, 0.33, 7.19], "O82": [8.67, 1.66, 4.22], "O83": [1.79, 11.28, 5.4], "O84": [9.98, 4.26, 1.9], "O85": [8.54, 2.22, 1.32], "O86": [6.26, 2.34, 8.23], "O87": [11.47, 4.84, 3.86], "O88": [7.74, 4.32, 6.9], "O89": [2.12, 1.01, 2.9], "Si90": [3.19, 7.68, 5.93], "Si91": [7.57, 8.34, 5.68], "Si92": [10.4, 6.05, 4.17], "Si93": [11.27, 3.71, 2.73], "Si94": [9.3, 4.13, 7.3], "Si95": [10.69, 7.78, 1.45], "Si96": [8.47, 3.89, 1.51], "Si97": [5.95, 2.17, 9.79], "Si98": [3.33, 9.64, 9.08], "Si99": [4.42, 10.41, 2.42], "Si100": [5.05, 9.92, 6.68], "Si101": [5.02, 5.05, 10.07], "Si102": [3.41, 5.94, 3.43], "Si103": [0.46, 10.37, 4.87], "Si104": [4.0, 0.22, 10.91], "Si105": [8.57, 1.3, 11.39], "Si106": [2.99, 0.63, 4.18], "Si107": [10.66, 2.5, 9.55], "Lu108": [7.3, 0.22, 5.04]}}, "gap_in_hse06_ev": 6.04, "gap_in_r2scan_ev": 4.88, "levels": [{"charges": "0/−1", "above_valence_edge_in_hse06_ev": 1.03, "below_conduction_edge_in_hse06_ev": 5.01, "above_valence_edge_in_r2scan_ev": 0.26, "notes_on_hse06": ["Here a carrier lies mainly on the film's atoms beyond the defect's first neighbours at charge 0, in a trap that the film has anyway or that the defect made."]}], "states_in_hse06": [{"charge": "0", "unpaired_electrons": 1, "carriers": "some trapped elsewhere in the film", "lowest_of_the_charges_tried_at_fermi_levels": "below 1.03 eV", "formation_energy_in_r2scan_ev": 1.83, "bonds_of_the_added_Lu": "O at 2.10, O at 2.16, O at 2.27, O at 2.29, O at 2.44, O at 2.48, O at 2.83 Å", "atoms_with_most_spin": [{"atom": "O66", "spin": 0.88, "from_the_added_atom_angstrom": 7.5, "bonds": "Hf at 2.09, Hf at 2.17 Å"}], "other_minima": [{"uncorrected_energy_over_this_in_hse06_ev": 0.56, "unpaired_electrons": 1, "carriers": "on or beside the defect"}, {"uncorrected_energy_over_this_in_hse06_ev": 0.74, "unpaired_electrons": 1, "carriers": "on or beside the defect"}], "unpaired_electrons_tried_in_either_method": [1], "starts": {"HSE06": 3, "r²SCAN": 9}, "largest_force_ev_per_angstrom": 0.013, "relaxed_positions_of_atoms_that_moved_over_0.15_angstrom": {"Hf6": [2.04, 8.23, 2.45], "Hf10": [2.57, 3.43, 5.72], "Hf12": [2.41, 6.44, 8.53], "O18": [6.54, 9.52, 6.23], "O22": [6.1, 10.1, 2.78], "O23": [10.77, 6.99, 11.46], "O39": [8.68, 10.43, 9.24], "O40": [3.94, 6.54, 6.91], "O47": [1.11, 9.39, 3.76], "O48": [2.79, 8.19, 9.29], "O55": [7.61, 8.2, 4.16], "O57": [3.69, 9.14, 2.11], "O59": [11.2, 0.42, 1.38], "O68": [8.6, 10.5, 3.57], "O72": [8.82, 0.19, 6.17], "O75": [2.74, 1.2, 11.18], "O78": [10.96, 11.36, 4.59], "O82": [8.7, 1.66, 4.05], "Si99": [4.56, 10.43, 2.48], "Lu108": [7.24, 0.08, 4.79]}}, {"charge": "−1", "unpaired_electrons": 0, "lowest_of_the_charges_tried_at_fermi_levels": "above 1.03 eV", "formation_energy_in_r2scan_ev": 2.09, "correction_included_in_hse06_ev": 0.17, "bonds_of_the_added_Lu": "O at 2.09, O at 2.15, O at 2.27, O at 2.29, O at 2.42, O at 2.45, O at 2.94 Å", "unpaired_electrons_tried_in_either_method": [0], "starts": {"HSE06": 1, "r²SCAN": 8}, "largest_force_ev_per_angstrom": 0.025, "relaxed_positions_of_atoms_that_moved_over_0.15_angstrom": {"Hf6": [2.02, 8.2, 2.47], "O18": [6.53, 9.53, 6.19], "O22": [6.07, 10.07, 2.73], "O55": [7.62, 8.2, 4.13], "O57": [3.64, 9.16, 2.12], "O68": [8.57, 10.51, 3.58], "O72": [8.83, 0.21, 6.19], "O82": [8.69, 1.67, 4.05], "Lu108": [7.25, 0.11, 4.83]}}]}